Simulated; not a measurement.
{"material": "amorphous SiO₂/largely crystalline HfO₂ with an oxide layer of 50% Ga and 50% Nb", "family": "dipole layers between amorphous silica and largely crystalline hafnia", "design": {"dopant": "Ga", "codopant": "Nb", "share": 50}, "added_cations_1e14_per_cm2": {"Ga": 3.63, "Nb": 3.63}, "method": "Learned potentials made this structure. NEP89 quenched the two films, and PET-MAD relaxed them, and then, with every mass set to 25 u, melted the middle of the stack at 5000 K, held it at 3200 K for 4.5 ps, cooled it to 1400 K in 9 ps and then to 100 K, and relaxed it. r²SCAN at 500 eV (PAW, Γ point, dipole correction) then relaxed it for up to 12 steps, towards 0.12 eV/Å. Atoms tagged 0 stayed where the potentials put them, and those tagged 2 moved as one body. The undoped stacks' and crystalline oxides' values were calculated beforehand in the DFT code, with the same PAW files. A threshold shift is the vacuum step of a blank, which is the same stack with a layer of HfO₂, less this stack's.", "check_against_measurements": "This method missed its check: for six elements, differences between mean shifts were 0.32 V off, where 0.25 was allowed and predicting no change gives 0.44. That supports a large change's direction, and not its size. The other quantities are unchecked. No measured shift was compared for Ga. No measured shift was compared for Nb.", "limits": "There is no silicon channel, gate metal or fixed charge, and the layer was put at the interface by hand. The potentials have no explicit long-range electrostatics. PET-MAD's energies favour large dipoles more than r²SCAN's do, so it probably exaggerates differences between layers. The slab's free faces can set its gap. The melt's height is fixed by an assumed volume for each oxide, which the added thickness mostly repeats.", "note": "This is one small glass. Its step scatters from glass to glass by 0.6 to 1.2 V, depending on the layer, so only the mean of many is a prediction. A state's shares are as the DFT code divides it among the atoms, and another division would give other shares.", "zero_of_the_shifts": "The blank only adds HfO₂ to HfO₂, which should shift nothing, yet its vacuum step lies 0.26 ± 0.05 V from that of the stack with no layer, for an unknown cause. So the zero of these shifts is unsure by about that much, and those from the blank were mostly more negative than the measured ones. This layer's mean shift is negative from the blank and positive from the stack with no layer, so the calculation doesn't show which way it moves a threshold.", "threshold_shift_of_all_cells_V": {"mean": -0.053, "standard_error": 0.07, "cells": 127, "mean_from_the_stack_with_no_layer": 0.209}, "r2SCAN": {"vacuum_step_hafnia_less_silica_eV": -1.398, "slab_gap_eV": 3.421, "highest_filled_state_shares": {"O": 0.95, "Si": 0.0, "Hf": 0.05, "Nb": 0.0, "Ga": 0.0}, "lowest_empty_state_shares": {"O": 0.31, "Si": 0.01, "Hf": 0.06, "Nb": 0.61, "Ga": 0.01}, "threshold_shift_V": 0.132, "largest_force_left_eV_per_angstrom": 0.05, "dopants": {"Ga": {"effective_coordination_number": 3.9, "oxygen_bond_angstrom": 1.84, "share_of_its_oxygens_on_Si": 0.29, "share_of_its_oxygens_on_Hf": 0.5}, "Nb": {"effective_coordination_number": 4.7, "oxygen_bond_angstrom": 1.922, "share_of_its_oxygens_on_Si": 0.26, "share_of_its_oxygens_on_Hf": 0.63}}, "Si_O_Si_bridges": 42, "oxygens_on_one_Si": 12, "O_O_bonds": 0}, "structure_from_the_learned_potentials": {"cell_angstrom": [10.5, 10.5, 29.0], "elements": "O O Si O O O O O O Si Si O Si Si Si O O O Si O O O Si O O O Si Si O O Si O O O Si O Si O O Si O O O O O Si O Si O Si Si O O Si Si Si O O O O O Si O O O O Si Si O O O O Hf O O Hf Hf O O Hf O O O Hf O O O O O O O O O Hf O O O Hf Hf O O Hf O Hf O O Hf O Hf O Hf O O O Hf O Hf Hf O O O O O Hf Hf O Hf Hf Hf Hf O O O O O O Hf O O O O Hf O O O O O Nb Ga O Nb O O O O O O Ga Ga O Nb Nb Ga O O O O O", "tags": "011110111000001011111011111000010110111000100010011000110110111011010101211221211111222112112222112221111222212121111222221121121111112211222222111111111111111111111111", "positions_angstrom": [[4.499, 5.243, 7.938], [1.956, 2.587, 9.638], [4.458, 4.998, 11.981], [2.509, 9.468, 15.789], [1.815, 8.174, 11.088], [5.368, 9.921, 7.768], [2.961, 5.592, 12.124], [8.235, 1.678, 10.847], [8.55, 7.934, 9.947], [0.792, 3.009, 8.589], [7.914, 2.068, 6.315], [8.447, 5.785, 8.448], [2.76, 0.124, 5.574], [0.438, 2.083, 5.804], [7.749, 6.556, 9.66], [2.792, 8.955, 5.161], [1.993, 3.836, 13.944], [6.182, 6.733, 9.335], [7.693, 8.573, 14.044], [6.112, 8.246, 13.872], [7.348, 9.808, 11.208], [0.823, 3.657, 5.419], [3.375, 8.204, 10.621], [5.974, 1.071, 9.764], [0.113, 5.942, 12.639], [8.992, 3.695, 12.179], [1.734, 1.745, 11.008], [3.788, 9.513, 7.962], [1.086, 4.467, 7.87], [6.609, 2.054, 5.309], [2.963, 7.455, 5.992], [3.655, 6.823, 9.866], [4.731, 3.863, 5.684], [5.511, 6.144, 12.437], [4.82, 5.846, 9.382], [4.02, 1.155, 5.156], [3.171, 2.91, 13.391], [10.031, 9.513, 11.48], [4.276, 8.405, 11.97], [8.201, 5.135, 6.991], [9.337, 1.757, 5.561], [6.716, 5.608, 6.422], [0.298, 2.049, 11.679], [8.079, 3.522, 7.019], [2.84, 0.066, 7.193], [6.01, 0.874, 8.184], [4.867, 4.621, 10.455], [5.057, 2.26, 5.842], [9.622, 5.495, 6.221], [9.471, 2.672, 11.017], [6.873, 0.852, 11.083], [3.342, 8.028, 7.469], [1.396, 0.926, 5.114], [5.08, 5.308, 6.409], [1.131, 9.526, 11.643], [4.901, 7.464, 13.148], [7.493, 1.018, 7.505], [1.696, 0.184, 10.68], [4.54, 3.742, 13.004], [1.676, 6.366, 6.008], [2.861, 2.018, 12.104], [1.408, 9.152, 14.632], [9.932, 3.159, 9.516], [4.261, 6.503, 5.611], [3.654, 9.409, 9.575], [7.757, 6.004, 17.412], [0.707, 5.04, 6.358], [8.605, 8.822, 11.293], [0.707, 1.94, 7.386], [3.776, 2.056, 14.661], [5.08, 1.998, 7.455], [5.984, 1.24, 12.362], [9.054, 4.781, 22.347], [5.531, 10.006, 20.291], [7.786, 5.587, 14.139], [3.802, 2.194, 23.452], [7.302, 2.195, 23.454], [7.82, 10.176, 14.105], [5.551, 6.143, 23.828], [3.957, 0.755, 19.78], [9.298, 2.391, 20.319], [0.038, 9.848, 15.173], [1.65, 9.795, 13.162], [6.988, 0.916, 16.884], [0.298, 8.918, 22.071], [9.055, 3.339, 23.876], [3.802, 8.917, 22.068], [5.434, 5.125, 20.307], [7.651, 9.389, 17.459], [3.806, 6.195, 21.869], [10.124, 5.478, 15.494], [8.396, 7.91, 12.67], [7.296, 8.916, 22.069], [9.046, 10.03, 22.354], [7.3, 6.197, 21.869], [9.047, 0.895, 23.827], [0.595, 5.455, 18.25], [10.395, 6.625, 19.755], [5.55, 10.033, 22.357], [7.306, 3.667, 22.061], [2.051, 3.336, 23.87], [0.051, 1.015, 19.75], [6.972, 3.825, 18.912], [7.289, 5.884, 19.285], [3.099, 2.422, 19.154], [0.302, 6.198, 21.868], [5.554, 4.783, 22.346], [5.55, 0.898, 23.833], [0.299, 7.44, 23.457], [3.174, 7.391, 17.894], [3.8, 7.441, 23.457], [0.594, 2.364, 18.392], [9.046, 8.585, 23.881], [5.975, 7.547, 19.521], [1.826, 3.793, 18.184], [1.754, 7.654, 19.905], [7.304, 9.21, 19.496], [0.3, 2.194, 23.451], [2.05, 6.141, 23.823], [3.804, 3.665, 22.059], [2.05, 0.894, 23.824], [0.298, 0.946, 21.868], [7.191, 0.834, 18.851], [7.393, 2.336, 20.132], [7.296, 7.441, 23.458], [8.926, 0.892, 16.514], [1.836, 5.842, 13.745], [2.05, 10.028, 22.352], [4.776, 3.686, 18.922], [1.909, 8.971, 18.405], [2.89, 4.888, 19.616], [9.039, 10.11, 20.272], [2.011, 10.402, 20.104], [3.701, 10.073, 18.086], [3.808, 0.946, 21.87], [2.05, 8.584, 23.88], [4.02, 6.631, 19.659], [5.496, 2.316, 17.413], [7.297, 0.947, 21.871], [0.302, 3.666, 22.057], [5.547, 8.588, 23.886], [2.054, 4.78, 22.346], [9.05, 6.143, 23.825], [5.553, 3.341, 23.872], [4.919, 5.627, 17.997], [2.359, 5.801, 15.946], [6.626, 2.279, 15.165], [4.924, 3.125, 15.744], [0.716, 6.403, 16.556], [0.297, 7.97, 17.403], [9.499, 9.63, 16.697], [5.125, 7.958, 16.341], [5.233, 4.937, 15.497], [8.676, 7.597, 19.503], [3.792, 6.986, 14.25], [5.329, 2.256, 20.252], [7.903, 5.722, 11.016], [4.236, 9.564, 16.359], [6.368, 0.785, 14.029], [1.106, 7.592, 14.542], [8.839, 5.499, 12.635], [4.185, 6.406, 16.344], [8.441, 6.12, 15.785], [3.468, 3.642, 16.993], [8.492, 8.013, 15.356], [9.064, 5.175, 20.244], [0.198, 10.21, 18.111], [5.551, 0.079, 15.648]]}, "structure_after_r2SCAN": {"cell_angstrom": [10.5, 10.5, 29.0], "elements": "O O Si O O O O O O Si Si O Si Si Si O O O Si O O O Si O O O Si Si O O Si O O O Si O Si O O Si O O O O O Si O Si O Si Si O O Si Si Si O O O O O Si O O O O Si Si O O O O Hf O O Hf Hf O O Hf O O O Hf O O O O O O O O O Hf O O O Hf Hf O O Hf O Hf O O Hf O Hf O Hf O O O Hf O Hf Hf O O O O O Hf Hf O Hf Hf Hf Hf O O O O O O Hf O O O O Hf O O O O O Nb Ga O Nb O O O O O O Ga Ga O Nb Nb Ga O O O O O", "tags": "011110111000001011111011111000010110111000100010011000110110111011010101211221211111222112112222112221111222212121111222221121121111112211222222111111111111111111111111", "positions_angstrom": [[4.499, 5.243, 7.938], [1.958, 2.613, 9.646], [4.449, 5.046, 12.013], [2.51, 9.572, 15.791], [1.821, 8.213, 11.126], [5.368, 9.921, 7.768], [2.948, 5.623, 12.173], [8.267, 1.633, 10.842], [8.548, 7.939, 9.959], [0.792, 3.009, 8.589], [7.914, 2.068, 6.315], [8.447, 5.785, 8.448], [2.76, 0.124, 5.574], [0.438, 2.083, 5.804], [7.746, 6.561, 9.66], [2.792, 8.955, 5.161], [2.017, 3.896, 14.022], [6.178, 6.737, 9.329], [7.705, 8.626, 14.063], [6.124, 8.303, 13.882], [7.338, 9.796, 11.234], [0.823, 3.657, 5.419], [3.375, 8.23, 10.636], [5.99, 1.063, 9.766], [0.092, 5.931, 12.679], [8.96, 3.698, 12.153], [1.746, 1.792, 11.029], [3.788, 9.513, 7.962], [1.086, 4.467, 7.87], [6.609, 2.054, 5.309], [2.963, 7.455, 5.992], [3.653, 6.845, 9.883], [4.731, 3.863, 5.684], [5.508, 6.187, 12.468], [4.81, 5.857, 9.388], [4.02, 1.155, 5.156], [3.174, 2.96, 13.44], [10.032, 9.534, 11.473], [4.284, 8.444, 11.979], [8.201, 5.135, 6.991], [9.337, 1.757, 5.561], [6.716, 5.608, 6.422], [0.307, 2.088, 11.696], [8.079, 3.522, 7.019], [2.84, 0.066, 7.193], [6.01, 0.874, 8.184], [4.854, 4.653, 10.487], [5.057, 2.26, 5.842], [9.622, 5.495, 6.221], [9.47, 2.665, 11.012], [6.884, 0.846, 11.09], [3.342, 8.028, 7.469], [1.396, 0.926, 5.114], [5.08, 5.308, 6.409], [1.13, 9.572, 11.658], [4.908, 7.518, 13.168], [7.493, 1.018, 7.505], [1.711, 0.228, 10.703], [4.547, 3.803, 13.062], [1.676, 6.366, 6.008], [2.861, 2.097, 12.132], [1.398, 9.235, 14.649], [9.928, 3.144, 9.509], [4.261, 6.503, 5.611], [3.636, 9.425, 9.574], [7.84, 6.139, 17.462], [0.707, 5.04, 6.358], [8.607, 8.825, 11.308], [0.707, 1.94, 7.386], [3.806, 2.113, 14.697], [5.08, 1.998, 7.455], [6.012, 1.267, 12.369], [9.045, 4.971, 22.385], [5.531, 10.19, 20.33], [7.814, 5.579, 14.179], [3.794, 2.384, 23.491], [7.294, 2.385, 23.493], [7.844, 10.228, 14.12], [5.543, 6.334, 23.866], [3.957, 0.925, 19.81], [9.299, 2.548, 20.334], [0.031, 9.92, 15.208], [1.628, 9.874, 13.176], [7.021, 1.06, 16.9], [0.29, 9.108, 22.109], [9.046, 3.529, 23.915], [3.793, 9.107, 22.106], [5.432, 5.299, 20.342], [7.648, 9.526, 17.486], [3.797, 6.385, 21.907], [10.169, 5.545, 15.551], [8.417, 7.932, 12.702], [7.288, 9.106, 22.108], [9.038, 10.22, 22.392], [7.291, 6.387, 21.907], [9.039, 1.085, 23.865], [0.615, 5.582, 18.31], [10.387, 6.779, 19.774], [5.541, 10.223, 22.395], [7.298, 3.857, 22.099], [2.042, 3.526, 23.908], [0.052, 1.17, 19.777], [6.99, 3.997, 18.98], [7.288, 6.051, 19.313], [3.146, 2.566, 19.094], [0.294, 6.388, 21.906], [5.546, 4.973, 22.384], [5.542, 1.088, 23.872], [0.29, 7.63, 23.495], [3.174, 7.532, 17.915], [3.792, 7.631, 23.495], [0.638, 2.511, 18.435], [9.038, 8.775, 23.92], [5.972, 7.72, 19.55], [1.87, 3.928, 18.148], [1.749, 7.816, 19.943], [7.296, 9.375, 19.533], [0.292, 2.384, 23.489], [2.041, 6.331, 23.862], [3.796, 3.855, 22.097], [2.042, 1.085, 23.862], [0.29, 1.136, 21.906], [7.179, 1.0, 18.868], [7.392, 2.487, 20.176], [7.288, 7.631, 23.496], [8.957, 0.998, 16.542], [1.817, 5.894, 13.79], [2.041, 10.218, 22.39], [4.815, 3.848, 18.923], [1.918, 9.119, 18.437], [2.926, 5.024, 19.594], [9.019, 10.294, 20.313], [2.017, 10.576, 20.142], [3.7, 10.228, 18.101], [3.799, 1.136, 21.908], [2.041, 8.774, 23.918], [4.025, 6.78, 19.682], [5.587, 2.53, 17.391], [7.289, 1.137, 21.909], [0.294, 3.856, 22.095], [5.539, 8.778, 23.924], [2.045, 4.97, 22.384], [9.042, 6.333, 23.864], [5.544, 3.531, 23.91], [4.974, 5.796, 18.028], [2.361, 5.905, 16.001], [6.676, 2.376, 15.14], [4.977, 3.26, 15.706], [0.725, 6.514, 16.612], [0.298, 8.087, 17.448], [9.498, 9.719, 16.736], [5.102, 8.083, 16.35], [5.295, 5.083, 15.52], [8.673, 7.778, 19.546], [3.793, 7.056, 14.274], [5.321, 2.431, 20.282], [7.886, 5.745, 11.029], [4.23, 9.703, 16.377], [6.409, 0.861, 14.049], [1.115, 7.673, 14.554], [8.82, 5.495, 12.648], [4.196, 6.515, 16.363], [8.474, 6.174, 15.804], [3.525, 3.799, 16.954], [8.479, 8.066, 15.385], [9.062, 5.354, 20.288], [0.193, 10.329, 18.157], [5.578, 0.195, 15.685]]}, "run_times": ["melt and quench of 2 cells with the learned potential PET-MAD, 64 runs (168 atoms): 3,096 to 5,842 s each on 4 vCPUs (AMD EPYC, Intel Xeon).", "r²SCAN relaxation, 127 runs (168 atoms): 116 to 860 s each on 16 vCPUs (AMD EPYC, Intel Xeon).", "HSE06 single point, 4 runs (168 atoms): 423 to 811 s each on 16 vCPUs (AMD EPYC, Intel Xeon)."]}